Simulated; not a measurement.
{"material": "amorphous SiO₂/largely crystalline HfO₂ with an oxide layer of 75% Al and 25% Sn", "family": "dipole layers between amorphous silica and largely crystalline hafnia", "design": {"dopant": "Sn", "codopant": "Al", "share": 75}, "added_cations_1e14_per_cm2": {"Al": 5.44, "Sn": 1.81}, "method": "Learned potentials made this structure. NEP89 quenched the two films, and PET-MAD relaxed them, and then, with every mass set to 25 u, melted the middle of the stack at 5000 K, held it at 3200 K for 4.5 ps, cooled it to 1400 K in 9 ps and then to 100 K, and relaxed it. r²SCAN at 500 eV (PAW, Γ point, dipole correction) then relaxed it for up to 12 steps, towards 0.12 eV/Å. Atoms tagged 0 stayed where the potentials put them, and those tagged 2 moved as one body. The undoped stacks' and crystalline oxides' values were calculated beforehand in the DFT code, with the same PAW files. A threshold shift is the vacuum step of a blank, which is the same stack with a layer of HfO₂, less this stack's.", "check_against_measurements": "This method missed its check: for six elements, differences between mean shifts were 0.32 V off, where 0.25 was allowed and predicting no change gives 0.44. That supports a large change's direction, and not its size. The other quantities are unchecked. Measured with Al alone, in other stacks: +40 mV for each 10¹⁴/cm² (Suarez-Segovia et al., IEEE Electron Device Letters), and +0.12 V for 0.56 nm of its oxide (Zheng et al., IEEE Transactions on Electron Devices, 2022). No measured shift was compared for Sn.", "limits": "There is no silicon channel, gate metal or fixed charge, and the layer was put at the interface by hand. The potentials have no explicit long-range electrostatics. PET-MAD's energies favour large dipoles more than r²SCAN's do, so it probably exaggerates differences between layers. The slab's free faces can set its gap. The melt's height is fixed by an assumed volume for each oxide, which the added thickness mostly repeats.", "note": "This is one small glass. Its step scatters from glass to glass by 0.6 to 1.2 V, depending on the layer, so only the mean of many is a prediction. A state's shares are as the DFT code divides it among the atoms, and another division would give other shares.", "zero_of_the_shifts": "The blank only adds HfO₂ to HfO₂, which should shift nothing, yet its vacuum step lies 0.26 ± 0.05 V from that of the stack with no layer, for an unknown cause. So the zero of these shifts is unsure by about that much, and those from the blank were mostly more negative than the measured ones. This layer's mean shift is negative from the blank and positive from the stack with no layer, so the calculation doesn't show which way it moves a threshold.", "threshold_shift_of_all_cells_V": {"mean": -0.05, "standard_error": 0.076, "cells": 117, "mean_from_the_stack_with_no_layer": 0.253}, "r2SCAN": {"vacuum_step_hafnia_less_silica_eV": -1.671, "slab_gap_eV": 2.686, "highest_filled_state_shares": {"O": 0.95, "Si": 0.0, "Hf": 0.05, "Al": 0.0, "Sn": 0.0}, "lowest_empty_state_shares": {"O": 0.52, "Si": 0.01, "Hf": 0.07, "Al": 0.01, "Sn": 0.38}, "threshold_shift_V": 0.053, "largest_force_left_eV_per_angstrom": 0.692, "dopants": {"Al": {"effective_coordination_number": 4.07, "oxygen_bond_angstrom": 1.795, "share_of_its_oxygens_on_Si": 0.41, "share_of_its_oxygens_on_Hf": 0.55}, "Sn": {"effective_coordination_number": 4.79, "oxygen_bond_angstrom": 2.046, "share_of_its_oxygens_on_Si": 0.1, "share_of_its_oxygens_on_Hf": 0.9}}, "Si_O_Si_bridges": 42, "oxygens_on_one_Si": 12, "O_O_bonds": 0}, "structure_from_the_learned_potentials": {"cell_angstrom": [10.5, 10.5, 29.0], "elements": "O O O O Si O Si O O O O O Si O O Si Si Si O Si Si O O O Si O Si O O Si O O O Si O O O O O Si Si O O Si O O O O O Si Si O O O O O O Si Si O Si O O O Si Si O O Si O O Si O O Hf Hf O O O O O O O O O Hf Hf O Hf O Hf Hf Hf Hf O O Hf O Hf O O O O O O O O Hf Hf O Hf Hf Hf O O O Hf O O O O O O Hf O Hf O O O O O O Hf Hf O O O Hf O O O O Hf Hf O Al Al O O O Sn O O O Al Sn O O Al Al Al O O O O", "tags": "101100001101111010111001000011101101111100010001011101000000111001010010112112121122211212111222212212111212222211222221211211111212212111122212111111111111111111111", "positions_angstrom": [[4.244, 8.371, 10.131], [8.443, 6.073, 7.948], [6.618, 7.518, 14.768], [4.904, 10.484, 11.708], [9.724, 2.888, 8.429], [2.887, 0.908, 8.134], [4.263, 3.494, 7.102], [10.034, 6.24, 5.938], [0.741, 9.255, 10.271], [0.864, 10.142, 13.743], [4.219, 4.968, 6.435], [9.675, 6.654, 10.418], [3.605, 1.783, 9.314], [9.498, 8.673, 15.451], [1.18, 3.388, 12.284], [7.697, 0.242, 5.959], [2.063, 0.623, 14.393], [8.454, 5.959, 6.315], [9.508, 0.239, 11.733], [2.593, 2.601, 12.091], [6.4, 7.085, 13.245], [3.634, 6.554, 8.296], [2.22, 6.694, 6.132], [10.213, 3.537, 17.726], [1.938, 1.7, 7.047], [7.77, 4.581, 5.724], [6.352, 8.117, 6.219], [4.83, 7.526, 6.074], [7.158, 1.434, 11.271], [6.0, 0.524, 10.642], [9.117, 2.808, 12.072], [3.028, 2.708, 6.346], [8.906, 8.796, 9.04], [9.008, 5.576, 9.365], [8.655, 2.882, 7.242], [9.218, 1.888, 9.611], [5.49, 8.161, 12.486], [3.829, 3.565, 12.318], [2.655, 1.918, 10.601], [8.788, 1.546, 11.153], [7.491, 9.409, 8.602], [9.236, 10.458, 5.515], [0.541, 7.594, 8.033], [2.028, 7.366, 12.169], [6.641, 9.567, 5.486], [3.904, 3.24, 8.694], [10.012, 4.357, 9.064], [6.735, 9.769, 9.956], [6.643, 8.289, 7.801], [3.637, 6.861, 9.886], [8.76, 6.005, 11.654], [2.918, 8.751, 12.307], [7.672, 0.173, 7.593], [7.92, 5.104, 10.523], [0.144, 10.117, 7.8], [0.609, 8.67, 5.632], [5.844, 3.1, 6.931], [0.024, 8.908, 8.881], [0.727, 7.261, 6.432], [7.322, 1.73, 5.407], [10.194, 3.655, 12.907], [2.658, 1.321, 13.071], [2.141, 6.864, 10.632], [1.306, 0.767, 5.875], [0.179, 10.134, 6.17], [4.401, 8.953, 11.646], [0.671, 2.4, 7.848], [9.732, 5.203, 12.652], [3.73, 6.478, 6.699], [7.495, 7.1, 5.673], [5.104, 1.244, 9.533], [7.357, 3.101, 6.313], [7.596, 8.545, 18.704], [4.176, 1.378, 17.411], [7.456, 7.114, 23.165], [1.308, 3.343, 19.303], [2.313, 5.105, 19.604], [8.604, 1.865, 23.593], [4.8, 9.438, 17.087], [8.93, 3.616, 21.78], [5.247, 6.699, 17.913], [0.145, 8.733, 19.974], [3.354, 5.361, 23.59], [0.956, 3.612, 21.587], [0.917, 8.864, 23.546], [0.749, 0.051, 19.35], [0.954, 3.624, 15.933], [8.605, 8.863, 23.593], [6.253, 3.629, 19.426], [6.204, 3.617, 21.58], [4.019, 0.344, 19.101], [4.126, 3.202, 16.375], [1.061, 6.856, 19.479], [7.456, 3.614, 23.166], [3.36, 8.868, 23.589], [6.163, 8.866, 23.534], [4.796, 8.867, 22.06], [3.186, 10.172, 15.129], [10.047, 8.865, 22.071], [3.359, 1.865, 23.589], [0.558, 7.932, 12.726], [3.675, 3.614, 21.772], [5.843, 4.226, 15.722], [4.71, 4.121, 18.07], [2.303, 9.712, 18.278], [3.68, 7.115, 21.78], [7.883, 6.528, 16.935], [4.795, 1.866, 22.059], [7.459, 0.113, 23.166], [0.915, 1.866, 23.548], [10.047, 1.866, 22.072], [2.209, 3.613, 23.17], [8.695, 1.926, 18.072], [2.277, 3.397, 17.544], [8.928, 7.118, 21.775], [6.159, 5.365, 23.537], [2.209, 7.114, 23.171], [6.206, 7.113, 21.578], [0.958, 7.117, 21.586], [2.708, 7.019, 18.244], [3.679, 0.117, 21.773], [4.974, 5.499, 20.075], [7.832, 7.015, 12.464], [2.214, 0.114, 23.171], [4.894, 1.944, 19.961], [6.248, 7.394, 19.484], [10.238, 7.046, 17.967], [2.277, 1.474, 19.522], [7.433, 1.982, 19.51], [0.911, 5.369, 23.538], [7.641, 3.775, 17.83], [8.601, 5.367, 23.589], [4.793, 5.364, 22.062], [5.991, 6.185, 16.089], [6.163, 1.867, 23.533], [4.855, 8.945, 19.918], [10.272, 5.282, 19.866], [8.857, 5.32, 18.217], [0.852, 5.531, 15.611], [8.932, 0.114, 21.78], [0.958, 0.114, 21.591], [6.207, 0.114, 21.58], [9.055, 8.53, 17.348], [10.043, 5.368, 22.065], [10.264, 1.873, 19.808], [0.347, 9.68, 11.93], [2.436, 6.038, 15.017], [1.798, 7.877, 15.357], [2.7, 6.202, 13.136], [7.796, 1.443, 16.411], [3.152, 8.355, 16.792], [7.463, 5.569, 19.6], [5.615, 5.672, 13.3], [1.619, 1.7, 15.476], [3.851, 5.611, 18.715], [7.06, 2.532, 14.812], [2.918, 4.231, 15.148], [9.757, 10.453, 17.95], [4.219, 5.22, 12.368], [4.558, 0.328, 16.032], [0.419, 8.543, 14.526], [10.1, 3.295, 14.452], [3.959, 6.705, 15.754], [5.127, 1.723, 15.153], [4.46, 5.815, 10.755]]}, "structure_after_r2SCAN": {"cell_angstrom": [10.5, 10.5, 29.0], "elements": "O O O O Si O Si O O O O O Si O O Si Si Si O Si Si O O O Si O Si O O Si O O O Si O O O O O Si Si O O Si O O O O O Si Si O O O O O O Si Si O Si O O O Si Si O O Si O O Si O O Hf Hf O O O O O O O O O Hf Hf O Hf O Hf Hf Hf Hf O O Hf O Hf O O O O O O O O Hf Hf O Hf Hf Hf O O O Hf O O O O O O Hf O Hf O O O O O O Hf Hf O O O Hf O O O O Hf Hf O Al Al O O O Sn O O O Al Sn O O Al Al Al O O O O", "tags": "101100001101111010111001000011101101111100010001011101000000111001010010112112121122211212111222212212111212222211222221211211111212212111122212111111111111111111111", "positions_angstrom": [[4.298, 8.367, 10.11], [8.443, 6.073, 7.948], [6.779, 7.482, 14.696], [4.977, 10.412, 11.799], [9.724, 2.888, 8.429], [2.887, 0.908, 8.134], [4.263, 3.494, 7.102], [10.034, 6.24, 5.938], [0.791, 9.191, 10.263], [1.066, 9.914, 13.616], [4.219, 4.968, 6.435], [9.776, 6.6, 10.422], [3.51, 1.824, 9.34], [9.829, 8.393, 15.406], [1.162, 3.261, 12.751], [7.697, 0.242, 5.959], [2.275, 0.42, 14.181], [8.454, 5.959, 6.315], [9.534, 0.137, 11.718], [2.55, 2.599, 12.085], [6.549, 7.058, 13.16], [3.634, 6.554, 8.296], [2.22, 6.694, 6.132], [10.636, 3.17, 17.543], [1.938, 1.7, 7.047], [7.77, 4.581, 5.724], [6.352, 8.117, 6.219], [4.83, 7.526, 6.074], [7.182, 1.407, 11.269], [5.979, 0.525, 10.684], [9.132, 2.667, 12.155], [3.028, 2.708, 6.346], [8.904, 8.808, 9.09], [9.028, 5.582, 9.352], [8.655, 2.882, 7.242], [9.252, 1.885, 9.636], [5.611, 8.089, 12.416], [3.809, 3.551, 12.193], [2.424, 2.067, 10.537], [8.811, 1.456, 11.142], [7.491, 9.409, 8.602], [9.236, 10.458, 5.515], [0.541, 7.594, 8.033], [2.169, 7.233, 12.112], [6.641, 9.567, 5.486], [3.904, 3.24, 8.694], [10.012, 4.357, 9.064], [6.69, 9.803, 9.923], [6.643, 8.289, 7.801], [3.745, 6.841, 9.853], [8.851, 5.97, 11.64], [3.042, 8.605, 12.326], [7.672, 0.173, 7.593], [7.958, 5.112, 10.535], [0.144, 10.117, 7.8], [0.609, 8.67, 5.632], [5.844, 3.1, 6.931], [0.024, 8.908, 8.881], [0.727, 7.261, 6.432], [7.322, 1.73, 5.407], [10.079, 3.572, 13.049], [2.784, 1.228, 12.901], [2.255, 6.762, 10.582], [1.306, 0.767, 5.875], [0.179, 10.134, 6.17], [4.489, 8.892, 11.633], [0.671, 2.4, 7.848], [9.718, 5.106, 12.696], [3.73, 6.478, 6.699], [7.495, 7.1, 5.673], [4.97, 1.279, 9.714], [7.357, 3.101, 6.313], [8.036, 8.157, 18.474], [4.51, 1.12, 17.083], [7.936, 6.726, 22.921], [1.781, 3.008, 19.132], [2.812, 4.725, 19.399], [9.084, 1.477, 23.349], [5.167, 9.204, 16.813], [9.41, 3.228, 21.536], [5.629, 6.446, 17.676], [0.574, 8.329, 19.661], [3.834, 4.973, 23.347], [1.436, 3.224, 21.344], [1.397, 8.476, 23.302], [1.3, -0.32, 19.21], [1.312, 3.318, 15.752], [9.085, 8.475, 23.35], [6.687, 3.261, 19.206], [6.685, 3.229, 21.337], [4.513, 0.013, 18.786], [4.54, 2.946, 16.127], [1.475, 6.437, 19.268], [7.936, 3.227, 22.923], [3.84, 8.48, 23.346], [6.644, 8.478, 23.291], [5.276, 8.479, 21.816], [3.533, 10.146, 14.863], [10.528, 8.477, 21.827], [3.839, 1.477, 23.345], [0.688, 7.716, 12.682], [4.155, 3.227, 21.528], [6.346, 3.98, 15.326], [5.182, 3.869, 17.727], [2.795, 9.367, 18.082], [4.16, 6.727, 21.536], [8.247, 6.054, 16.636], [5.275, 1.479, 21.816], [7.939, -0.274, 22.923], [1.395, 1.478, 23.304], [10.527, 1.478, 21.828], [2.689, 3.225, 22.926], [9.337, 1.516, 17.984], [2.66, 3.118, 17.273], [9.408, 6.73, 21.531], [6.639, 4.978, 23.293], [2.689, 6.727, 22.927], [6.686, 6.725, 21.335], [1.438, 6.73, 21.342], [3.11, 6.668, 18.061], [4.159, -0.27, 21.529], [5.452, 5.116, 19.804], [7.996, 7.054, 12.432], [2.694, -0.274, 22.928], [5.415, 1.592, 19.636], [6.672, 7.03, 19.265], [10.645, 6.571, 17.736], [2.794, 1.147, 19.29], [8.044, 1.788, 19.348], [1.391, 4.981, 23.295], [8.051, 3.275, 17.325], [9.082, 4.98, 23.346], [5.273, 4.976, 21.818], [6.372, 5.963, 15.849], [6.643, 1.48, 23.29], [5.335, 8.577, 19.641], [10.744, 4.84, 19.612], [9.291, 4.915, 17.899], [1.113, 5.189, 15.255], [9.412, -0.273, 21.537], [1.438, -0.274, 21.347], [6.687, -0.274, 21.336], [9.6, 8.231, 17.312], [10.523, 4.98, 21.822], [10.788, 1.498, 19.601], [0.346, 9.53, 11.9], [2.722, 5.762, 14.819], [2.123, 7.652, 15.274], [2.906, 6.057, 13.018], [8.585, 0.953, 16.201], [3.577, 8.01, 16.639], [7.909, 5.079, 19.254], [5.806, 5.612, 13.22], [1.603, 1.415, 15.236], [4.29, 5.296, 18.48], [7.715, 2.506, 15.421], [3.263, 3.922, 14.954], [10.289, 10.118, 17.836], [4.417, 5.143, 12.233], [5.024, 0.085, 15.718], [0.719, 8.304, 14.443], [9.661, 3.231, 14.625], [4.247, 6.348, 15.593], [5.872, 1.497, 15.076], [4.651, 5.82, 10.671]]}, "run_times": ["melt and quench of 2 cells with the learned potential PET-MAD, 64 runs (165 atoms): 2,051 to 6,573 s each on 4 vCPUs (AMD EPYC, Intel Xeon).", "r²SCAN relaxation, 127 runs (165 atoms): 98 to 1,062 s each on 16 vCPUs (AMD EPYC, Intel Xeon).", "HSE06 single point, 3 runs (165 atoms): 389 to 684 s each on 16 vCPUs (AMD EPYC)."]}